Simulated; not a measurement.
{"series": "Reduction of W(VI) with n × chloride, at a net charge of −2, to W(V), with a proton for each electron", "what_changes": "the number of ligands, n", "about": "These values are gathered from the members' own records, and the series may have further members that aren't given here. A pair of members is compared in the methods that have both. The methods disagree on it if two put it in opposite orders, each by more than any stated margin, and it's otherwise too close to tell if one is within that margin. Signs are counted likewise. A percentage is null where the mean size is within the margin. Agreement between methods doesn't show that they're right.", "quantities": [{"quantity": "standard potential against the hydrogen electrode, in V, with no outer waters", "methods_and_checks": ["Single points in def2-TZVPD and SMD water, with any CCSD(T) in a local approximation (DLPNO) and near its basis limit, on B3LYP-D4's structures and vibrations of the lowest forms that a learned potential proposed, at 25 °C. Each species' form was chosen by ωB97M-V, allowing for outer waters, and so needn't be its lowest without them, or in another method. Against 76 potentials that were measured, or follow from measured constants, ωB97M-V's values with no outer waters were 0.47 V off on average (83% of their mean size), with a mean error of +0.43. The other methods' average misses were: PBE0-D3(BJ) 0.36, r²SCAN-D4 0.27, LC-ωPBE-D3(BJ) 0.44, CCSD(T) 0.29 (on 12). Between like-charged cases that differ only in the ion or the ligand, the 104 changes were off by 29% of their measured mean size, and 99% of the 83 of 0.2 V or more had the right sign. Within one oxidation state, the 46 changes were off by 18% of their measured mean size, and 100% of the 35 of 0.2 V or more had the right sign. The check of ωB97M-V, whose marks were 0.3 V, 50% and 85%, was missed."], "members": [{"member": "n = 1", "note": "[WO₂Cl(OH)₃]²⁻ + H⁺ + e⁻ ⇌ [WOCl(OH)₄]²⁻.", "ωB97M-V": -0.54, "PBE0-D3(BJ)": -0.67, "r²SCAN-D4": -0.94, "LC-ωPBE-D3(BJ)": -0.46}, {"member": "n = 2", "note": "[WO₂Cl₂(OH)₂]²⁻ + H⁺ + e⁻ ⇌ [WOCl₂(OH)₃]²⁻.", "ωB97M-V": -0.44, "PBE0-D3(BJ)": -0.55, "r²SCAN-D4": -0.82, "LC-ωPBE-D3(BJ)": -0.36}], "agreement": {"margin": 0.05, "all methods": {"on_each_member's_sign": {"agree": 2, "disagree": 0}, "on_each_pair's_order": {"agree": 1, "disagree": 0}}, "PBE0-D3(BJ) against ωB97M-V": {"on_each_member's_sign": {"agree": 2, "disagree": 0}, "on_each_pair's_order": {"agree": 1, "disagree": 0}, "mean_difference": -0.12, "mean_absolute_difference_as_percent_of_the_mean_size": 24.5, "mean_absolute_difference_in_changes_between_members_as_percent_of_their_mean_size": 20.0}, "r²SCAN-D4 against ωB97M-V": {"on_each_member's_sign": {"agree": 2, "disagree": 0}, "on_each_pair's_order": {"agree": 1, "disagree": 0}, "mean_difference": -0.39, "mean_absolute_difference_as_percent_of_the_mean_size": 79.6, "mean_absolute_difference_in_changes_between_members_as_percent_of_their_mean_size": 20.0}, "LC-ωPBE-D3(BJ) against ωB97M-V": {"on_each_member's_sign": {"agree": 2, "disagree": 0}, "on_each_pair's_order": {"agree": 1, "disagree": 0}, "mean_difference": 0.08, "mean_absolute_difference_as_percent_of_the_mean_size": 16.3, "mean_absolute_difference_in_changes_between_members_as_percent_of_their_mean_size": 0.0}}}]}